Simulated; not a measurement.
{"material": "amorphous SiO₂/largely crystalline HfO₂ with an oxide layer of 75% Ti and 25% Dy", "family": "dipole layers between amorphous silica and largely crystalline hafnia", "design": {"dopant": "Dy", "codopant": "Ti", "share": 75}, "added_cations_1e14_per_cm2": {"Dy": 1.81, "Ti": 5.44}, "method": "Learned potentials made this structure. NEP89 quenched the two films, and PET-MAD relaxed them, and then, with every mass set to 25 u, melted the middle of the stack at 5000 K, held it at 3200 K for 4.5 ps, cooled it to 1400 K in 9 ps and then to 100 K, and relaxed it. r²SCAN in our DFT code at 500 eV (PAW, Γ point, dipole correction) then relaxed it for up to 12 steps, towards 0.12 eV/Å. Atoms tagged 0 stayed where the potentials put them, and those tagged 2 moved as one body. The undoped stacks' and crystalline oxides' values were calculated beforehand in our DFT code, with the same PAW files. A threshold shift is the vacuum step of a blank, which is the same stack with a layer of HfO₂, less this stack's. The learned potential is poor for open 4f shells, so it melted Y in place of Dy, and only the DFT relaxation tells the two apart. There Dy is trivalent, with its 4f electrons held in the core, so their levels are left out of the gap.", "check_against_measurements": "This method missed its check: for six elements, differences between mean shifts were 0.32 V off, where 0.25 was allowed and predicting no change gives 0.44. That supports a large change's direction, and not its size. The other quantities are unchecked. Measured with Dy alone, in other stacks: about −0.25 V from a 1 nm cap, of which an unknown share reached the interface (Van Elshocht et al., Journal of Vacuum Science and Technology B 27, 209, 2009). Measured with Ti alone, in other stacks: about +0.25 V for 1 nm of its oxide (Maeng et al., Applied Physics Letters 96, 082905, 2010).", "limits": "There is no silicon channel, gate metal or fixed charge, and the layer was put at the interface by hand. The potentials have no explicit long-range electrostatics. PET-MAD's energies favour large dipoles more than r²SCAN's do, so it probably exaggerates differences between layers. The slab's free faces can set its gap. The melt's height is fixed by an assumed volume for each oxide, which the added thickness mostly repeats.", "note": "This is one small glass. Its step scatters from glass to glass by 0.6 to 1.2 V, depending on the layer, so only the mean of many is a prediction. A state's shares are as our DFT code divides it among the atoms, and another division would give other shares.", "caution": "Some of these results are doubtful; see the notes after them.", "zero_of_the_shifts": "The blank only adds HfO₂ to HfO₂, which should shift nothing, yet its vacuum step lies 0.26 ± 0.05 V from that of the stack with no layer, for an unknown cause. So the zero of these shifts is unsure by about that much, and those from the blank were mostly more negative than the measured ones. This layer's mean shift is negative from the blank and positive from the stack with no layer, so the calculation doesn't show which way it moves a threshold.", "threshold_shift_of_all_cells_V": {"mean": -0.011, "standard_error": 0.064, "cells": 127, "mean_from_the_stack_with_no_layer": 0.257}, "r2SCAN": {"vacuum_step_hafnia_less_silica_eV": -1.975, "slab_gap_eV": 3.322, "highest_filled_state_shares": {"O": 0.94, "Si": 0.0, "Hf": 0.05, "Ti": 0.01, "Dy": 0.0}, "lowest_empty_state_shares": {"O": 0.2, "Si": 0.0, "Hf": 0.04, "Ti": 0.75, "Dy": 0.01}, "threshold_shift_V": 0.051, "largest_force_left_eV_per_angstrom": 0.23, "dopants": {"Dy": {"effective_coordination_number": 5.11, "oxygen_bond_angstrom": 2.252, "share_of_its_oxygens_on_Si": 0.36, "share_of_its_oxygens_on_Hf": 0.55}, "Ti": {"effective_coordination_number": 4.5, "oxygen_bond_angstrom": 1.883, "share_of_its_oxygens_on_Si": 0.21, "share_of_its_oxygens_on_Hf": 0.67}}, "Si_O_Si_bridges": 43, "oxygens_on_one_Si": 10, "O_O_bonds": 0}, "structure_from_the_learned_potentials": {"cell_angstrom": [10.5, 10.5, 29.0], "elements": "O O O O O Si O Si O O O O Si O Si O Si O Si O O O O Si O Si Si Si O Si O O O Si O Si Si O Si Si O O Si O O Si O Si O O O O O O O Si Si O O O O Si O O O O O O Si O O Si O O O O Hf O Hf Hf Hf Hf O O O O O O O Hf O O O O O O Hf O Hf Hf O O O O O O Hf O O O O Hf O Hf O O O Hf O Hf O O O O Hf O O O O O Hf Hf Hf O O Hf Hf O O Hf O Hf Hf Hf O O O O Ti O Ti Ti Dy O O O O O Ti O O Ti Dy O O Ti O", "tags": "11101000101010011001111111101001000111111101001000110011101000000100001011211122222121222121112122121111212211212121222222112212221211111211211211111111111111111111111", "positions_angstrom": [[5.048, 0.916, 10.682], [2.568, 7.517, 9.718], [5.161, 6.982, 10.418], [7.817, 4.798, 7.974], [0.43, 4.3, 11.968], [1.522, 1.25, 6.223], [5.402, 3.393, 7.717], [4.64, 0.647, 6.354], [7.019, 9.425, 13.953], [2.52, 8.545, 5.403], [4.066, 4.458, 9.774], [1.077, 5.396, 6.704], [4.854, 10.494, 9.394], [9.558, 6.74, 7.935], [8.636, 4.002, 6.818], [9.6, 1.014, 9.499], [3.638, 7.204, 10.895], [3.071, 0.876, 6.109], [10.462, 2.067, 8.577], [3.654, 8.525, 11.818], [1.431, 8.428, 13.201], [7.544, 6.956, 9.433], [3.39, 2.192, 14.609], [9.923, 5.508, 11.605], [8.472, 0.199, 11.883], [0.158, 8.369, 12.208], [2.931, 9.035, 13.165], [1.106, 8.886, 6.12], [4.913, 3.759, 12.264], [4.436, 5.568, 5.722], [0.708, 10.421, 5.66], [0.736, 3.055, 9.628], [4.964, 9.688, 5.721], [10.241, 6.297, 6.516], [1.336, 2.779, 5.618], [7.926, 9.3, 12.637], [3.766, 4.35, 11.357], [0.185, 9.569, 11.087], [9.199, 1.965, 15.058], [9.851, 0.478, 11.044], [3.24, 5.854, 11.759], [9.316, 5.12, 10.153], [2.011, 4.146, 6.25], [9.305, 8.535, 13.064], [1.316, 8.785, 7.747], [4.153, 4.334, 8.202], [2.621, 3.093, 11.532], [5.995, 3.208, 6.193], [0.04, 7.7, 5.738], [4.352, 5.691, 7.343], [0.173, 6.929, 11.474], [0.087, 1.409, 14.397], [7.597, 3.036, 6.087], [9.241, 5.176, 5.848], [3.239, 10.062, 9.427], [0.995, 3.001, 11.207], [6.47, 7.916, 10.161], [9.753, 3.099, 7.559], [7.134, 8.419, 11.544], [5.626, 4.54, 5.328], [3.855, 8.33, 7.642], [4.02, 8.399, 6.012], [4.667, 7.1, 5.276], [5.421, 1.825, 5.589], [1.115, 1.322, 7.768], [5.921, 9.24, 9.393], [2.792, 3.655, 7.603], [5.012, 0.698, 7.939], [2.661, 8.774, 8.664], [3.067, 4.83, 5.208], [2.351, 3.119, 19.842], [8.626, 5.834, 8.904], [4.023, 5.731, 18.198], [5.68, 3.249, 19.489], [2.182, 2.073, 23.791], [8.39, 3.146, 14.251], [3.85, 9.572, 19.73], [5.662, 8.389, 19.989], [7.431, 8.471, 23.364], [2.18, 5.884, 22.268], [0.431, 8.472, 23.366], [0.432, 3.22, 23.366], [7.432, 6.998, 21.976], [9.093, 0.486, 20.11], [0.43, 9.722, 21.781], [2.136, 8.359, 19.7], [0.432, 1.749, 21.976], [5.682, 7.326, 23.79], [0.432, 4.472, 21.783], [5.679, 7.041, 18.465], [9.179, 9.765, 23.737], [0.908, 5.121, 17.821], [2.175, 5.685, 20.081], [9.288, 5.385, 15.71], [9.18, 2.073, 23.79], [0.15, 2.625, 18.916], [3.932, 8.47, 23.367], [7.43, 1.748, 21.976], [4.718, 6.515, 14.938], [5.68, 5.884, 22.268], [3.738, 2.965, 17.687], [8.839, 8.214, 16.267], [7.509, 5.965, 18.175], [8.995, 8.403, 19.608], [2.181, 7.324, 23.792], [2.149, 10.013, 15.739], [5.68, 0.635, 22.265], [9.181, 7.324, 23.791], [5.544, 7.581, 16.301], [7.133, 8.477, 17.96], [3.929, 4.47, 21.785], [0.354, 9.318, 19.585], [7.43, 9.721, 21.78], [2.222, 6.898, 18.137], [3.929, 9.72, 21.782], [5.63, 0.432, 20.003], [2.178, 9.766, 23.74], [2.18, 0.635, 22.266], [0.431, 6.999, 21.977], [9.181, 0.636, 22.265], [5.681, 2.075, 23.79], [5.68, 4.516, 23.742], [8.053, 2.865, 18.701], [9.275, 5.258, 20.106], [7.431, 3.22, 23.366], [3.931, 1.748, 21.977], [0.276, 7.69, 18.124], [3.931, 6.997, 21.98], [7.429, 4.471, 21.783], [2.178, 4.515, 23.743], [7.406, 4.497, 19.63], [9.181, 5.885, 22.267], [7.338, 9.633, 19.648], [0.335, 0.229, 18.174], [5.476, 10.384, 16.283], [2.011, 1.61, 18.482], [3.992, 4.287, 19.573], [9.18, 4.514, 23.739], [2.148, 0.364, 20.168], [3.844, 9.152, 16.338], [5.681, 9.766, 23.739], [0.613, 4.38, 19.738], [7.327, 9.604, 15.958], [3.931, 3.22, 23.367], [0.315, 1.623, 11.716], [2.834, 7.234, 16.26], [9.616, 2.673, 16.494], [6.506, 5.777, 14.388], [8.121, 4.992, 14.299], [7.636, 0.389, 17.966], [0.099, 4.298, 16.351], [8.864, 7.435, 17.829], [5.604, 1.548, 18.065], [8.266, 0.737, 15.438], [1.704, 2.03, 16.492], [2.832, 0.153, 13.213], [1.49, 4.312, 15.282], [3.981, 8.274, 18.17], [9.204, 1.475, 18.467], [8.794, 5.582, 12.741], [3.951, 8.427, 14.295], [1.819, 1.019, 14.891], [4.342, 1.696, 12.5], [3.632, 0.291, 18.078], [4.21, 4.735, 15.502], [3.066, 3.435, 15.909], [5.71, 5.694, 20.13]]}, "structure_after_r2SCAN": {"cell_angstrom": [10.5, 10.5, 29.0], "elements": "O O O O O Si O Si O O O O Si O Si O Si O Si O O O O Si O Si Si Si O Si O O O Si O Si Si O Si Si O O Si O O Si O Si O O O O O O O Si Si O O O O Si O O O O O O Si O O Si O O O O Hf O Hf Hf Hf Hf O O O O O O O Hf O O O O O O Hf O Hf Hf O O O O O O Hf O O O O Hf O Hf O O O Hf O Hf O O O O Hf O O O O O Hf Hf Hf O O Hf Hf O O Hf O Hf Hf Hf O O O O Ti O Ti Ti Dy O O O O O Ti O O Ti Dy O O Ti O", "tags": "11101000101010011001111111101001000111111101001000110011101000000100001011211122222121222121112122121111212211212121222222112212221211111211211211111111111111111111111", "positions_angstrom": [[5.023, 0.938, 10.68], [2.572, 7.544, 9.74], [5.155, 7.02, 10.505], [7.817, 4.798, 7.974], [0.432, 4.302, 11.976], [1.522, 1.25, 6.223], [5.402, 3.393, 7.717], [4.64, 0.647, 6.354], [6.974, 9.494, 13.857], [2.52, 8.545, 5.403], [4.071, 4.492, 9.769], [1.077, 5.396, 6.704], [4.839, 10.507, 9.396], [9.558, 6.74, 7.935], [8.636, 4.002, 6.818], [9.61, 1.017, 9.503], [3.618, 7.245, 10.938], [3.071, 0.876, 6.109], [10.462, 2.067, 8.577], [3.617, 8.558, 11.881], [1.433, 8.581, 13.278], [7.503, 6.948, 9.39], [3.297, 2.534, 14.506], [9.94, 5.537, 11.656], [8.495, 0.24, 11.867], [0.18, 8.416, 12.264], [2.924, 9.207, 13.188], [1.106, 8.886, 6.12], [4.926, 3.835, 12.243], [4.436, 5.568, 5.722], [0.708, 10.421, 5.66], [0.723, 3.071, 9.624], [4.964, 9.688, 5.721], [10.241, 6.297, 6.516], [1.336, 2.779, 5.618], [7.949, 9.338, 12.585], [3.758, 4.4, 11.346], [0.198, 9.574, 11.1], [9.111, 2.139, 15.164], [9.886, 0.494, 11.041], [3.192, 5.881, 11.75], [9.312, 5.198, 10.198], [2.011, 4.146, 6.25], [9.306, 8.589, 13.092], [1.316, 8.785, 7.747], [4.153, 4.334, 8.202], [2.636, 3.124, 11.508], [5.995, 3.208, 6.193], [0.04, 7.7, 5.738], [4.352, 5.691, 7.343], [0.23, 6.946, 11.591], [0.046, 1.803, 14.458], [7.597, 3.036, 6.087], [9.241, 5.176, 5.848], [3.228, 10.071, 9.419], [1.01, 3.018, 11.198], [6.465, 7.919, 10.148], [9.753, 3.099, 7.559], [7.209, 8.432, 11.49], [5.626, 4.54, 5.328], [3.855, 8.33, 7.642], [4.02, 8.399, 6.012], [4.667, 7.1, 5.276], [5.421, 1.825, 5.589], [1.115, 1.322, 7.768], [5.895, 9.246, 9.406], [2.792, 3.655, 7.603], [5.012, 0.698, 7.939], [2.661, 8.774, 8.664], [3.067, 4.83, 5.208], [2.412, 3.714, 19.886], [8.626, 5.834, 8.904], [4.092, 6.288, 18.3], [5.869, 3.899, 19.21], [2.245, 2.684, 23.864], [8.168, 3.261, 14.413], [3.902, 10.137, 19.799], [5.749, 8.996, 20.064], [7.494, 9.081, 23.437], [2.243, 6.495, 22.342], [0.494, 9.082, 23.44], [0.494, 3.831, 23.44], [7.495, 7.608, 22.049], [9.226, 1.01, 20.222], [0.494, 10.333, 21.855], [2.184, 8.95, 19.804], [0.495, 2.36, 22.05], [5.745, 7.936, 23.864], [0.495, 5.083, 21.857], [5.744, 7.634, 18.569], [9.242, 10.375, 23.811], [0.77, 5.87, 17.922], [2.194, 6.262, 20.13], [9.242, 5.402, 15.824], [9.243, 2.684, 23.863], [0.423, 3.458, 18.443], [3.995, 9.081, 23.441], [7.493, 2.359, 22.049], [4.806, 6.882, 15.045], [5.743, 6.495, 22.342], [3.723, 3.456, 17.67], [8.806, 8.412, 16.306], [7.58, 6.576, 18.294], [9.026, 9.012, 19.732], [2.244, 7.935, 23.866], [2.154, 10.362, 15.768], [5.743, 1.246, 22.339], [9.244, 7.934, 23.865], [5.665, 8.028, 16.373], [7.229, 9.149, 18.026], [3.992, 5.081, 21.858], [0.387, 9.932, 19.712], [7.494, 10.332, 21.854], [2.204, 7.458, 18.244], [3.992, 10.331, 21.856], [5.628, 1.046, 20.042], [2.242, 10.376, 23.814], [2.243, 1.246, 22.34], [0.494, 7.609, 22.05], [9.244, 1.246, 22.338], [5.744, 2.685, 23.864], [5.743, 5.127, 23.816], [8.648, 3.565, 19.37], [9.37, 6.051, 20.215], [7.494, 3.831, 23.44], [3.994, 2.359, 22.051], [0.328, 8.432, 18.199], [3.994, 7.608, 22.053], [7.492, 5.082, 21.856], [2.241, 5.126, 23.817], [7.527, 5.133, 19.758], [9.244, 6.495, 22.341], [7.419, 10.314, 19.729], [0.391, 0.901, 18.339], [5.548, 10.772, 16.283], [2.112, 2.177, 18.514], [4.112, 4.838, 19.618], [9.243, 5.124, 23.813], [2.248, 0.983, 20.234], [3.865, 9.58, 16.372], [5.744, 10.377, 23.813], [0.641, 4.984, 19.784], [7.255, 9.699, 15.836], [3.994, 3.83, 23.441], [0.356, 1.628, 11.72], [2.914, 7.688, 16.386], [9.442, 2.826, 16.63], [6.555, 6.058, 14.532], [8.113, 5.124, 14.409], [7.67, 1.254, 18.199], [0.103, 4.531, 16.687], [8.93, 7.999, 18.001], [5.544, 2.003, 17.991], [8.315, 0.786, 15.457], [1.769, 2.332, 16.458], [2.84, 0.325, 13.204], [1.441, 4.689, 15.559], [4.045, 8.817, 18.252], [9.303, 2.092, 18.527], [8.835, 5.6, 12.824], [3.989, 8.724, 14.348], [1.796, 1.342, 14.874], [4.406, 1.784, 12.5], [3.66, 0.792, 18.084], [4.147, 5.126, 15.464], [3.043, 3.773, 15.864], [5.754, 6.262, 20.225]]}, "notes_on_the_results": {"known_limit": "Where our DFT code holds a lanthanide's 4f shell in the core, it uses pslibrary's PAW files with an added f projector. That projector was set by agreement with VASP, so a repeat in VASP isn't wholly independent. "}, "run_times": ["melt and quench of 2 cells with the learned potential PET-MAD, 64 runs (167 atoms): 2,048 to 5,146 s each on 4 vCPUs (AMD EPYC, Intel Xeon).", "r²SCAN relaxation in our DFT code, 127 runs (167 atoms): 100 to 1,174 s each on 16 vCPUs (AMD EPYC, Intel Xeon).", "HSE06 single point in our DFT code, 4 runs (167 atoms): 507 to 1,115 s each on 16 vCPUs (AMD EPYC, Intel Xeon)."]}